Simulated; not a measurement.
{"formula": "Ca3Cu2Al2", "space_group": "Pbcm", "property": "relaxed structure and formation energy", "method": {"name": "r²SCAN", "program": "dft", "known_error": "On alloys and other crystals with few anions or none in our tests, it missed measured formation enthalpies by 0.05 eV per atom and volumes by 1.5% on average. Its competing phases and elements may have used any of our builds. Put on one zero, their energies agreed within 0.13 meV per atom in nine of ten, but about one magnetic run in fifty ended in another state."}, "notes": ["A learned potential took the relaxation's first steps, and DFT finished it. No distortion of lower symmetry was looked for, except any that an order of spins or orbitals brings, so the crystal may be unstable against one.", "The hull is built from a list of measured and predicted phases of these elements, in the same method. Most of those were relaxed by a learned potential and then loosely by DFT, which in a few left the potential's cell as it was.", "In our tests the cohesive energies of 22 transition metals missed by 0.4 eV per atom on average, and a compound carries its elements' errors in proportion.", "The states at the Fermi level are averaged over about 0.1 eV.", "A label such as Ca1 counts that element's sites, in the structure's order.", "The formation energy is relative to fcc Ca, fcc Cu and fcc Al.", "Our list of phases has no other structure of this formula, so none was compared."], "structure": {"cell": {"a": 5.802, "b": 8.297, "c": 13.311}, "sites": [["Ca", "4d", 0.1576, 0.2371, 0.25], ["Ca", "8e", 0.3605, 0.6115, 0.6006], ["Cu", "8e", 0.1148, 0.5267, 0.086], ["Al", "4c", 0.1238, 0.25, 0], ["Al", "4d", 0.3194, 0.5848, 0.25]], "relaxed_in": "r²SCAN", "before_relaxation": {"source": "a calculated one from the Alexandria database", "space_group": "Pbcm", "cell": {"a": 5.829, "b": 8.307, "c": 13.414}, "sites": [["Ca", "4d", 0.1543, 0.2381, 0.25], ["Ca", "8e", 0.3614, 0.6111, 0.6008], ["Cu", "8e", 0.1172, 0.5281, 0.0866], ["Al", "4c", 0.1261, 0.25, 0], ["Al", "4d", 0.3244, 0.5867, 0.25]]}}, "values": {"formation_energy_eV_per_atom": -0.241, "energy_above_hull_meV_per_atom": 17, "cohesive_energy_eV_per_atom": 3.27, "band_gap_eV": 0.0, "states_at_fermi_level_per_eV_per_atom": 0.49, "unenhanced_sommerfeld_coefficient_mJ_per_K2_per_mol_of_atoms": 1.15, "density_g_per_cm3": 3.12, "volume_Å3_per_atom": 22.89, "magnetic_order": "none", "dimensions_of_bonding": 3, "is_polar": false, "nearest_neighbours_Å": {"Cu–Al": 2.53, "Ca–Cu": 2.95, "Ca–Al": 3.03}, "neighbours": {"Ca1": "5 Al at 3.03 to 3.34 Å, 4 Cu (2 at 3.21 and 2 at 3.26 Å) and 6 Ca (2 at 3.65, 2 at 3.70 and 2 at 3.82 Å)", "Ca2": "4 Cu at 2.95 to 3.33 Å, 5 Al at 3.17 to 3.56 Å and 5 Ca at 3.53 to 3.82 Å", "Cu": "3 Al (1 at 2.53, 1 at 2.57 and 1 at 2.58 Å), 1 Cu at 2.69 Å and 6 Ca at 2.95 to 3.33 Å", "Al1": "4 Cu (2 at 2.57 and 2 at 2.58 Å) and 8 Ca at 3.32 to 3.56 Å [distorted icosahedron]", "Al2": "2 Cu at 2.53 Å (119° apart) and 7 Ca at 3.03 to 3.29 Å"}, "lowest_mixture_of_other_formulas": [{"formula": "Ca3Cu4Al2", "space_group": "C2/m", "share_of_atoms": 0.543, "formation_energy_eV_per_atom": -0.261, "structure_is_from": "Alexandria"}, {"formula": "Ca8Al3", "space_group": "P-1", "share_of_atoms": 0.279, "formation_energy_eV_per_atom": -0.185, "structure_is_from": "the Materials Project"}, {"formula": "CaCuAl2", "space_group": "Cmcm", "share_of_atoms": 0.178, "formation_energy_eV_per_atom": -0.362, "structure_is_by_analogy": true}], "energy_above_that_mixture_meV_per_atom": 17}, "notes_on_the_results": {"notes": ["No moments survive from a start with parallel spins."]}, "run_times": {"relaxation_and_ground_state": ["The learned potential PET-MAD, first guess at the structure, which DFT may not use (28 atoms): 11 s on 4 vCPUs (AMD EPYC).", "r²SCAN single point (28 atoms, 18 k-points, spin-polarised): 94 s on 4 vCPUs (Intel Xeon).", "r²SCAN single point, 3 runs (28 atoms): from 9 s (48 k-points, light settings) to 40 s (140 k-points) on 16 vCPUs, summing to 70 s.", "r²SCAN relaxation (28 atoms, 60 k-points, 5 steps): 17 s on 16 vCPUs (AMD EPYC).", "r²SCAN single point with band energies (28 atoms, 105 k-points, bands at 90 k-points): 72 s on 16 vCPUs (Intel Xeon).", "Together these used 49 vCPU-minutes."]}}